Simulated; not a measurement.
{"formula": "CaSnO3", "space_group": "Cmcm", "property": "surface energy and band edges", "of": {"face": "(0 1 1)", "termination": "O, with O at 0.09 Å and O at 0.68 Å beneath it as cut"}, "method": {"name": "r²SCAN on a slab, with HSE06 for the band edges that are marked so", "program": "dft", "known_error": "In our tests on ten faces, ionisation energies were on average 0.4 eV off in HSE06 and 0.8 in r²SCAN, and up to 1.1 and 1.7 too low (MgO), and seven faces' affinities 0.3 and 0.4 eV off on average, and up to 0.9 and 1.2; the surface energy is untested."}, "notes": ["The band edges are the crystal's own, and leave out the face's states in the gap.", "The cut breaks 15.0 Ca–O (2.51 to 2.58 Å) and 5.0 Sn–O (2.05 Å) bonds per nm², for the two new faces together.", "The slab is bare and stoichiometric. A learned potential (PET-OMat) chose its cut and starting positions, from which r²SCAN relaxed it, with its middle held. A reconstruction may have been missed.", "The values leave out spin–orbit coupling.", "The remaining notes are on the crystal's structure and ground state.", "The gap in r²SCAN is typically 20 to 30% too narrow, by our tests."], "caution": "Some of these results are doubtful; see the notes after them.", "structure": {"cell": {"a": 3.124, "b": 10.351, "c": 7.534}, "sites": [["Ca", "4c", 0, 0.2571, 0.25], ["Sn", "4a", 0, 0, 0], ["O", "4c", 0, 0.9218, 0.25], ["O", "8f", 0, 0.3699, 0.5558]], "relaxed_in": "r²SCAN", "starting_structure": "a calculated one from the Open Quantum Materials Database", "slab": {"atoms": 60, "thickness_A": 18.3, "surface_cell": {"a": 3.12, "b": 12.8, "gamma": 90.0}}}, "values": {"surface_energy_J_per_m2": 1.31, "ionisation_energy_eV": 7.64, "electron_affinity_eV": 4.31, "ionisation_energy_hse06_eV": 8.43, "electron_affinity_hse06_eV": 4.1, "gap_at_face_eV": 1.22, "filled_surface_states_above_valence_top_eV": 1.36, "empty_surface_states_below_conduction_bottom_eV": 0.75, "tensile_surface_stress_averaged_over_directions_N_per_m": 0.8, "outer_atoms_move_out_from_slab_middle_A": {"O": -0.14}}, "measured": ["Measured on CaSnO3 (Pnma): ionisation energy 8.207 eV (film, 17 nm, in situ UPS).", "Measured on CaSnO3 (Pnma): ionisation energy 8.305 eV (film, 12 nm, in situ UPS)."], "ground_state": {"method": "r²SCAN", "program": "dft", "energy_above_hull_meV_per_atom": 33, "magnetic_order": "none"}, "notes_on_the_results": {"notes": ["The surface stress isn't converged with thickness: a thinner slab gives 0.5 N/m.", "The remaining notes are on the crystal's structure and ground state.", "The crystal lies 33 meV per atom above another structure of this formula, a measured one (COD 9015404) in space group Pnma."]}, "run_times": {"this_property": ["The learned potential PET-OMat, first guess at the structure, which DFT may not use (10 atoms): 11 s on 4 vCPUs (Intel Xeon).", "The learned potential PET-OMat, screening and relaxations of candidate slabs, 3 runs (at most 128 atoms): from 67 s (1 face) to 4.8 min (13 faces) on 16 vCPUs, summing to 7.7 min.", "r²SCAN relaxation in a fixed cell, 6 runs (cell with vacuum): from 9 s (20 atoms, 18 k-points, 5 steps) to 42 s (80 atoms, 9 k-points, 4 steps) on 16 vCPUs, summing to 2.4 min.", "r²SCAN single point, 4 runs (cell with vacuum): from 12 s (40 atoms, 14 k-points) to 44 s (60 atoms, 14 k-points) on 16 vCPUs, summing to 94 s.", "r²SCAN single point, 9 runs: from 8 s (10 atoms, 99 k-points) to 55 s (30 atoms, 28 k-points, cell with vacuum) on 4 vCPUs (AMD EPYC), summing to 3.6 min.", "r²SCAN single point with band energies, 3 runs (cell with vacuum): from 36 s (30 atoms, 28 k-points, bands at 47 k-points) to 86 s (80 atoms, 9 k-points, bands at 16 k-points) on 16 vCPUs, summing to 2.8 min.", "r²SCAN single point with band energies, 2 runs (10 atoms, bands at 1 k-point): 6 s (48 k-points) and 7 s (81 k-points) on 4 vCPUs (AMD EPYC).", "HSE06 single point with band energies (10 atoms, 48 k-points, bands at 2 k-points): 10 s on 16 vCPUs (AMD EPYC).", "HSE06 single point, 3 runs (cell with vacuum): from 28 s (20 atoms, 16 k-points) to 48 s (50 atoms, 4 k-points) on 16 vCPUs, summing to 1.7 min.", "Together these used 4.6 vCPU-hours.", "These runs were for 3 cuts of its faces together."]}}